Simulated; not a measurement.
{"formula": "Li3Ce2PaS6", "space_group": "C2/m", "property": "electric field gradients and quadrupole couplings", "method": {"name": "r²SCAN", "program": "dft", "known_error": "In our tests on 74 crystals, none a known magnet or with a U, 83 quadrupole couplings lay typically 10% from the measured ones, but small ones can be far off, and in four salts with nearly degenerate d orbitals Fe's Mössbauer splittings were mostly 1.6 to 3 times too large."}, "notes": ["The gradients are for atoms at rest. Vzz is the tensor's principal value of largest size. A coupling is the size of eQVzz/h, for the isotope's tabulated quadrupole moment Q (Stone, IAEA, INDC(NDS)-0833, 2021). A site's number counts its element's sites in the structure's order.", "Spin–orbit coupling is left out, which can move the gradients at and beside Ce and Pa. In our tests it moved some heavy elements' by next to nothing, and Bi's in Bi₂Se₃ by over half.", "The gradients are those of the magnetic state, whose order, uneven filling of the orbitals or slight distortion can give a site a gradient or an asymmetry that the structure's symmetry forbids. Where it makes a site's atoms differ, the largest is given. An NQR line leaves out the hyperfine field of that order, which would split it.", "The remaining notes are on the crystal's structure and ground state.", "Few compounds of Pa have been made, so a missing competing phase is likelier than usual.", "r²SCAN leaves the 4f electron of trivalent Ce at the Fermi level, which can make an insulator a metal. A partly filled 4f shell has several states in r²SCAN, and a calculation can end in one that is up to 0.1 eV per atom above the lowest.", "A partly filled 5f shell has several states in r²SCAN, and a calculation can end in one that is up to 0.1 eV per atom above the lowest, with another gap and another ranking of the magnetic orders.", "r²SCAN puts the filled 5f levels of protactinium too high and the empty ones too low, which can close a gap, and then makes its magnetic order unreliable.", "r²SCAN can give a metal moments that are too large, or that the real one lacks, and can choose the wrong order."], "caution": "Some of these results are doubtful; see the notes after them.", "values": {"sites": {"Li1": {"Vzz_1e21_V_per_m2": 0.05, "asymmetry": 0.07, "Vzz_axis": "at 77° to its shortest bond (to S)", "isotope": "7Li", "quadrupole_coupling_size_MHz": 0.047, "highest_NQR_line_MHz": 0.023}, "Li2": {"Vzz_1e21_V_per_m2": -0.03}, "Ce": {"Vzz_1e21_V_per_m2": null}, "Pa": {"Vzz_1e21_V_per_m2": null}, "S1": {"Vzz_1e21_V_per_m2": -0.49, "asymmetry": 0.79, "isotope": "33S", "quadrupole_coupling_size_MHz": 0.822, "highest_NQR_line_MHz": 0.451}, "S2": {"Vzz_1e21_V_per_m2": -0.52, "asymmetry": 0.83, "isotope": "33S", "quadrupole_coupling_size_MHz": 0.879, "highest_NQR_line_MHz": 0.487}}}, "structure": {"cell": {"a": 7.001, "b": 12.169, "c": 6.641, "beta": 110.39}, "sites": [["Li", "2a", 0, 0, 0], ["Li", "4g", 0, 0.3442, 0], ["Ce", "4h", 0, 0.1686, 0.5], ["Pa", "2d", 0, 0.5, 0.5], ["S", "4i", 0.26, 0, 0.7543], ["S", "8j", 0.2465, 0.3402, 0.7594]], "relaxed_in": "r²SCAN", "starting_structure": "a calculated one from the Alexandria database"}, "ground_state": {"method": "r²SCAN", "program": "dft", "energy_above_hull_meV_per_atom": 64, "magnetic_order": "ferromagnetic", "kind_of_order_is_decided_in_this_method": false}, "notes_on_the_results": {"notes": ["In 10²¹ V/m², Vzz comes out as +3.21 (asymmetry 0.19) at Ce and +4.94 (asymmetry 0.03) at Pa. That isn't given as a value, since the f shell may be partly filled, and this calculation can't be relied on for which of its orbitals are filled.", "At S1 and S2, a coarser mesh of k-points may change the gradient by up to a quarter, or by 0.04 × 10²¹ V/m² where it is small.", "At Li2 the asymmetry comes out as 0.81, with Vzz at 77° to its shortest bond (to S), and 7Li's coupling and highest NQR line as 0.03 and 0.017 MHz. Only Vzz is given as a value, and it shows only that the gradient is near zero, since in a metal so small a one may be mostly the k-mesh's noise.", "Where the asymmetry is near 1, Vzz's sign and axis say little.", "The remaining notes are on the crystal's structure and ground state.", "The ground state's moments on protactinium are the spins alone, without the orbital moments that spin–orbit coupling brings. The real moments on protactinium, and their order, may be quite different, or they may vanish.", "The magnetic order is undecided, since the lowest states are too close to rank with confidence."]}, "run_times": {"this_property": ["r²SCAN single point with electric field gradients, 2 runs (12 atoms, spin-polarised): 2.1 min (336 k-points) and 6.2 min (810 k-points) on 16 vCPUs (Intel Xeon)."]}}